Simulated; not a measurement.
{"formula": "KC6HO4Cl2·2H2O", "space_group": "P2_1/c", "property": "refractive index and optical absorption", "method": {"name": "r²SCAN+rVV10 by independent particles, moved to HSE06's gap, without excitons, local fields, phonons or spin–orbit coupling", "program": "dft", "known_error": "In our tests on 54 crystals with direct gaps over 1.2 eV, it missed the refractive index measured below the gap by 3% on average, while Abbe numbers were about a quarter too high, and absorption near the edge was often only half the measured."}, "notes": ["Local fields would lower the index and the absorption most for light polarised perpendicular to its layers. In our tests on four layered semiconductors, that index less the one within the layers was 0.2 to 0.6 too high, so a large birefringence may be half the real one, and a small one many times too small or of the wrong sign.", "The onsets share the error of HSE06's gap. In our tests on 150 semiconductors to which it gave 1 to 4 eV, HSE06 missed the measured gap by 0.3 eV on average, and was up to about 1 eV too narrow in ionic ones.", "Coordinates of k are in the reciprocal axes of the conventional cell.", "The remaining notes are on the crystal's structure and ground state.", "The gap in r²SCAN+rVV10 is typically 20 to 30% too narrow, by our tests."], "values": {"refractive_index_at_long_wavelengths": 1.95, "electronic_permittivity": 3.78, "refractive_index_at_589_nm": 2.39, "refractive_index_at_589_nm_by_polarisation": {"nearly perpendicular to the bc plane": 2.23, "along b": 2.24, "at 3° from c": 2.68}, "birefringence_at_long_wavelengths": 0.209, "birefringence_at_589_nm": 0.453, "abbe_number": null, "onset_of_direct_absorption_at_1_per_μm_eV": 2.25, "onset_above_band_gap_eV": 0.01, "onset_of_direct_absorption_at_10_per_μm_eV": 2.27, "direct_absorption_at_589_nm_per_μm": 0, "efficiency_of_an_ideal_solar_cell_0.5_μm_thick_by_direct_absorption_percent": 16.7}, "structure": {"cell": {"a": 9.828, "b": 15.208, "c": 6.166, "beta": 98.15}, "sites": [["K", "4e", 0.1845, 0.0579, 0.1559], ["H", "4e", 0.2103, 0.2114, 0.8088], ["H", "4e", 0.3341, 0.1108, 0.6603], ["H", "4e", 0.3629, 0.2109, 0.9253], ["H", "4e", 0.3755, 0.0228, 0.5508], ["H", "4e", 0.4985, 0.6555, 0.9578], ["C", "4e", 0.0503, 0.7347, 0.3473], ["C", "4e", 0.1059, 0.6798, 0.8677], ["C", "4e", 0.1517, 0.6573, 0.3782], ["C", "4e", 0.2481, 0.6614, 0.8993], ["C", "4e", 0.2968, 0.6769, 0.4084], ["C", "4e", 0.3441, 0.7385, 0.9218], ["O", "4e", 0.0741, 0.217, 0.191], ["O", "4e", 0.1058, 0.5822, 0.3771], ["O", "4e", 0.2872, 0.173, 0.8674], ["O", "4e", 0.3011, 0.5869, 0.9078], ["O", "4e", 0.3722, 0.0861, 0.5331], ["O", "4e", 0.4757, 0.7206, 0.9547], ["Cl", "4e", 0.0049, 0.0917, 0.6523], ["Cl", "4e", 0.4106, 0.5901, 0.4325]], "relaxed_in": "r²SCAN+rVV10", "starting_structure": "a measured one from the Crystallography Open Database"}, "ground_state": {"method": "r²SCAN+rVV10", "program": "dft", "energy_above_hull_meV_per_atom": 228, "magnetic_order": "none"}, "notes_on_the_results": {"notes": ["Every transition is moved up by 0.70 eV, which makes the least direct gap 2.25 eV, as in HSE06. That is also its band gap.", "The transition across r²SCAN+rVV10's least direct gap, at the zone-boundary point k = (0, 0.5, 0.5), is weak: its Kane energy 2|p|²/m is 0.54 eV, as a mean over polarisations. Several states lie at each end, and the Kane energy is summed over those at one end. The first transition at that point whose mean Kane energy is 1 eV or more lies 0.07 eV higher. But absorption is strong just above that gap, so the transition across the least direct gap doesn't describe the edge.", "The polarisations' onsets lie close together: their spread, from where one reaches 1 per μm to where all do, is 0.06 eV.", "Up to 9 eV, the mean ε₂, smoothed by 0.1 eV, has 8 peaks, of which the lowest in energy and the most prominent are 4.0 at 2.4 eV, 4.5 at 3.2 eV, 3.0 at 5.4 eV and 2.1 at 6.0 eV.", "The mean index doesn't rise from 656 nm to 486, where it is 2.19 and 1.85, so it has no Abbe number.", "Sunlight (AM1.5G) offers 9.8 mA/cm² above the band gap of 2.25 eV, of which a film 500 nm thick on a mirror, with no reflection at its front, absorbs 9.3. With only the radiative loss of a perfect absorber with that gap, a film's efficiency would be 16.7%.", "The remaining notes are on the crystal's structure and ground state.", "Its volume ends 7% smaller than in the measured structure from which it began. The calculation leaves out thermal and zero-point expansion."]}, "run_times": {"this_property": ["HSE06 single point with band energies (80 atoms, 8 k-points, bands at 6 k-points): 53 s on 32 vCPUs (AMD EPYC).", "r²SCAN+rVV10 single point with independent-particle optics (80 atoms, 24 k-points, 385 bands, k·p interpolation between the k-points): 64 s on 16 vCPUs (AMD EPYC).", "r²SCAN+rVV10 single point with independent-particle optics (80 atoms, 24 k-points, 1 k-point for the optics, 107 empty bands): 60 s on 16 vCPUs (AMD EPYC).", "Together these used 61 vCPU-minutes."]}}